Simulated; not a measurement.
{"formula": "V(OH)3", "space_group": "P-1", "property": "Bader charges", "method": {"name": "r²SCAN+U (U = 1 eV on V), with Bader's analysis of the density", "program": "our DFT code", "known_error": "In our tests on over 100 crystals, our DFT code's and VASP's mean charges of an element differed by 0.01 e in the median, and by about 0.3 e at most, in perchlorates, where our DFT code's match a calculation with all the electrons."}, "notes": ["A Bader charge is not an oxidation state: in a salt it's usually smaller, and in an alloy it also counts how the atoms share the space.", "Our own script averages the atoms' charges, and gives any maximum of the density on a bond between two like atoms of a non-metal or metalloid to those atoms.", "The remaining notes are on the crystal's structure and ground state.", "The crystal's structure is within 0.1 Å of space group R-3.", "In our tests on oxides, the gap in r²SCAN with a U missed measured ones by 0.5 eV on average, and was about as often too wide as too narrow.", "r²SCAN+U can choose the wrong magnetic order, or give one to a crystal that really has none.", "With a U, an order of the d orbitals can distort a crystal far more than it really does."], "values": {"mean_charges_e": {"V": 2.01, "O": -1.28, "H": 0.61}, "mean_basin_volumes_Å3": {"V": 8.1, "O": 13.7, "H": 1.6}}, "structure": {"cell": {"a": 6.546, "b": 6.552, "c": 6.573, "alpha": 109.41, "beta": 109.3, "gamma": 109.49}, "sites": [["V", "1a", 0, 0, 0], ["V", "1e", 0.5, 0.5, 0], ["V", "1f", 0.5, 0, 0.5], ["V", "1g", 0, 0.5, 0.5], ["O", "2i", 0.0193, 0.3213, 0.1908], ["O", "2i", 0.1802, 0.9997, 0.3179], ["O", "2i", 0.1898, 0.3691, 0.6708], ["O", "2i", 0.3195, 0.8222, 0.6365], ["O", "2i", 0.3295, 0.1948, 0.0165], ["O", "2i", 0.3589, 0.6753, 0.1776], ["H", "2i", 0.0509, 0.8647, 0.3139], ["H", "2i", 0.1557, 0.4505, 0.1953], ["H", "2i", 0.193, 0.2432, 0.5402], ["H", "2i", 0.23, 0.6783, 0.0505], ["H", "2i", 0.32, 0.9526, 0.7667], ["H", "2i", 0.4594, 0.204, 0.1539]], "relaxed_in": "r²SCAN+U (U = 1 eV on V)", "starting_structure": "a guess, made by putting other elements into another crystal's structure, and relaxing or resizing it with learned potentials"}, "ground_state": {"method": "r²SCAN+U", "program": "our DFT code", "energy_above_hull_meV_per_atom": 0, "magnetic_order": "ferromagnetic"}, "notes_on_the_results": {"notes": ["The remaining notes are on the crystal's structure and ground state.", "The crystal's relaxation began in space group R-3 with 28 atoms in the primitive cell, and didn't keep that symmetry."]}, "run_times": {"this_property": ["Our DFT code, r²SCAN+U single point with Bader charges (28 atoms, 288 k-points, spin-polarised): 98 s on 16 vCPUs (Intel Xeon)."]}}